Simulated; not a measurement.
{"formula": "MgInCrS4", "space_group": "Imma", "property": "relaxed structure and formation energy", "method": {"name": "r²SCAN", "program": "dft", "known_error": "On compounds other than oxides and halides in our tests, it missed measured formation enthalpies by 0.06 eV per atom and volumes by 1.6% on average. Its competing phases and elements may have used any of our builds. Put on one zero, their energies agreed within 0.13 meV per atom in nine of ten, but about one magnetic run in fifty ended in another state."}, "notes": ["A learned potential took the relaxation's first steps, and DFT finished it. No distortion of lower symmetry was looked for, except any that an order of spins or orbitals brings, so the crystal may be unstable against one.", "The hull is built from a list of measured and predicted phases of these elements, in the same method. Most of those were relaxed by a learned potential and then loosely by DFT, which in a few left the potential's cell as it was.", "In our tests the cohesive energies of 22 transition metals missed by 0.4 eV per atom on average, and a compound carries its elements' errors in proportion.", "A label such as S1 counts that element's sites, in the structure's order.", "Our list of phases has no other structure of this formula, so none was compared.", "The relaxed crystal is itself among the listed phases, one from the Materials Project.", "Its gap is called direct or indirect in the zone of the magnetic cell, which is twice as large as the crystal's primitive cell and folds its bands.", "r²SCAN can choose the wrong magnetic order, or give one to a crystal that really has none."], "caution": "Some of these results are doubtful; see the notes after them.", "structure": {"cell": {"a": 7.335, "b": 7.45, "c": 10.584}, "sites": [["Mg", "4e", 0, 0.25, 0.6246], ["In", "4a", 0, 0, 0], ["Cr", "4c", 0.25, 0.25, 0.25], ["S", "8h", 0, 0.0291, 0.2478], ["S", "8i", 0.2428, 0.25, 0.0199]], "relaxed_in": "r²SCAN", "before_relaxation": {"source": "a calculated one from the Materials Project", "space_group": "Imma", "cell": {"a": 7.367, "b": 7.516, "c": 10.615}, "sites": [["Mg", "4e", 0, 0.25, 0.6258], ["In", "4a", 0, 0, 0], ["Cr", "4c", 0.25, 0.25, 0.25], ["S", "8h", 0, 0.032, 0.2491], ["S", "8i", 0.243, 0.25, 0.0209]]}}, "values": {"formation_energy_eV_per_atom": -1.123, "energy_above_hull_meV_per_atom": 24, "cohesive_energy_eV_per_atom": 3.9, "band_gap_eV": 1.69, "gap_is_direct": false, "least_direct_gap_eV": 1.97, "density_g_per_cm3": 3.67, "volume_Å3_per_atom": 20.66, "magnetic_order": "antiferromagnetic", "kind_of_order_is_decided_in_this_method": true, "net_moment_μB_per_formula_unit": 0.0, "dimensions_of_bonding": 3, "is_polar": false, "nearest_neighbours_Å": {"Mg–S": 2.43, "Cr–S": 2.44, "In–S": 2.59}, "neighbours": {"Mg": "4 S (2 at 2.43 and 2 at 2.48 Å) [MgS₄ tetrahedron, angles 102 to 114°]", "In": "6 S (4 at 2.59 and 2 at 2.63 Å) [InS₆ octahedron, angles 82 to 98°]", "Cr": "6 S (2 at 2.44 and 4 at 2.46 Å) [CrS₆ octahedron, angles 84 to 96°]", "S1": "2 Cr at 2.46 Å, 1 Mg at 2.48 Å and 1 In at 2.63 Å", "S2": "1 Mg at 2.43 Å, 1 Cr at 2.44 Å and 2 In at 2.59 Å"}, "shortest_distances_of_other_pairs_Å": {"Cr–Cr": 3.67, "In–Cr": 3.72, "In–In": 3.73}, "lowest_mixture_of_other_formulas": [{"formula": "MgCr2S4", "space_group": "Fd-3m", "share_of_atoms": 0.5, "formation_energy_eV_per_atom": -1.248, "structure_is_from": "the Materials Project"}, {"formula": "MgIn2S4", "space_group": "Fd-3m", "share_of_atoms": 0.5, "formation_energy_eV_per_atom": -1.046, "structure_is_from": "the Materials Project"}], "energy_above_that_mixture_meV_per_atom": 24}, "notes_on_the_results": {"notes": ["Through its 4 S, Mg shares corners with 6 In and 6 Cr. Through its 6 S, In shares edges with 2 In and 4 Cr, and corners with 6 Mg. Through its 6 S, Cr shares edges with 4 In and 2 Cr, and corners with 6 Mg.", "The formation energy is relative to hcp Mg, tetragonal In, antiferromagnetic bcc Cr and orthorhombic S₈.", "Without a U, the gap in r²SCAN of a compound with moments on an open d shell can be several times too narrow."]}, "run_times": {"relaxation_and_ground_state": ["The learned potential PET-OMat, first guess at the structure, which DFT may not use (14 atoms): 8 s on 4 vCPUs (Intel Xeon).", "r²SCAN single point (14 atoms, 45 k-points, spin-polarised): 3 s on one H100 GPU.", "r²SCAN single point, 8 runs: from 5 s (14 atoms, 3×3×3 k-mesh, spin-polarised, light settings) to 44 s (28 atoms, 64 k-points, spin-polarised) on 4 vCPUs, summing to 2.1 min.", "r²SCAN single point, 7 runs (spin-polarised): from 8 s (28 atoms, 24 k-points, light settings) to 17 s (28 atoms, 32 k-points, light settings) on 16 vCPUs (AMD EPYC), summing to 74 s.", "r²SCAN relaxation (14 atoms, 45 k-points, spin-polarised, 6 steps): 20 s on 4 vCPUs (Intel Xeon 6975P-C).", "r²SCAN single point with band energies, 2 runs (28 atoms, 64 k-points, spin-polarised): 56 s (bands at 19 k-points) and 7.0 min (bands at 42 k-points) on 4 vCPUs (AMD EPYC).", "r²SCAN single point with band energies (28 atoms, 64 k-points, bands at 7 k-points, spin-polarised): 3 s on one H100 GPU.", "Together these used 62 vCPU-minutes and 6 s of an H100."]}}